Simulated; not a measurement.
{"formula": "LaPd6Te2", "space_group": "I4mm", "property": "relaxed structure and formation energy", "method": {"name": "r²SCAN", "program": "dft", "known_error": "On compounds other than oxides and halides in our tests, it missed measured formation enthalpies by 0.06 eV per atom and volumes by 1.6% on average. Its competing phases and elements may have used any of our builds. Put on one zero, their energies agreed within 0.13 meV per atom in nine of ten, but about one magnetic run in fifty ended in another state."}, "notes": ["A learned potential took the relaxation's first steps, and DFT finished it. No distortion of lower symmetry was looked for, except any that an order of spins or orbitals brings, so the crystal may be unstable against one.", "The values with spin–orbit coupling rest on a further run, with no atom moved. All the others leave it out.", "The hull is built from a list of measured and predicted phases of these elements, in the same method. Most of those were relaxed by a learned potential and then loosely by DFT, which in a few left the potential's cell as it was.", "In our tests the cohesive energies of 22 transition metals missed by 0.4 eV per atom on average, and a compound carries its elements' errors in proportion.", "The states at the Fermi level are averaged over about 0.1 eV.", "A label such as Pd1 counts that element's sites, in the structure's order.", "Our list of phases has no other structure of this formula, so none was compared."], "structure": {"cell": {"a": 4.165, "c": 21.148}, "sites": [["La", "2a", 0, 0, 0], ["Pd", "2a", 0, 0, 0.1993], ["Pd", "2a", 0, 0, 0.4979], ["Pd", "4b", 0, 0.5, 0.0998], ["Pd", "4b", 0, 0.5, 0.3982], ["Te", "2a", 0, 0, 0.3219], ["Te", "2a", 0, 0, 0.683]], "relaxed_in": "r²SCAN", "before_relaxation": {"source": "a calculated one, made by putting other elements into a structure from the Materials Project or the Crystallography Open Database and relaxing it with the learned potential PET-OMat", "space_group": "I4mm", "cell": {"a": 4.18, "c": 21.397}, "sites": [["La", "2a", 0, 0, 0], ["Pd", "2a", 0, 0, 0.1989], ["Pd", "2a", 0, 0, 0.499], ["Pd", "4b", 0, 0.5, 0.0999], ["Pd", "4b", 0, 0.5, 0.398], ["Te", "2a", 0, 0, 0.3212], ["Te", "2a", 0, 0, 0.6827]]}}, "values": {"formation_energy_eV_per_atom": -0.54, "energy_above_hull_meV_per_atom": 95, "cohesive_energy_eV_per_atom": 4.21, "band_gap_eV": 0.0, "states_at_fermi_level_per_eV_per_atom": 0.4, "unenhanced_sommerfeld_coefficient_mJ_per_K2_per_mol_of_atoms": 0.94, "density_g_per_cm3": 9.35, "volume_Å3_per_atom": 20.38, "magnetic_order": "none", "formation_energy_with_spin_orbit_eV_per_atom": -0.532, "band_gap_with_spin_orbit_eV": 0.0, "states_at_fermi_level_with_spin_orbit_per_eV_per_atom": 0.4, "dimensions_of_bonding": 3, "is_polar": true, "nearest_neighbours_Å": {"Pd–Te": 2.59, "La–Pd": 2.95}, "neighbours": {"La": "12 Pd (4 at 2.95, 4 at 2.97 and 4 at 2.99 Å) [cuboctahedron]", "Pd1": "5 Te (1 at 2.59 and 4 at 2.97 Å) and 4 Pd at 2.96 Å", "Pd2": "4 La at 2.95 Å and 8 Pd (4 at 2.96 and 4 at 3.00 Å) [cuboctahedron]", "Pd3": "2 Te at 2.73 Å, 8 Pd (4 at 2.95, 2 at 2.96 and 2 at 3.00 Å) and 2 La at 2.97 Å", "Pd4": "2 Te at 2.63 Å (104° apart), 6 Pd (4 at 2.95 and 2 at 2.96 Å) and 2 La at 2.99 Å", "Te1": "5 Pd (1 at 2.59 and 4 at 2.63 Å)", "Te2": "8 Pd (4 at 2.73 and 4 at 2.97 Å)"}, "lowest_mixture_of_other_formulas": [{"formula": "LaPd4Te2", "space_group": "P4_2/mnm", "share_of_atoms": 0.636, "formation_energy_eV_per_atom": -0.806, "structure_is_from": "Alexandria"}, {"formula": "Pd5Te", "space_group": "C2/m", "share_of_atoms": 0.242, "formation_energy_eV_per_atom": -0.208, "structure_is_by_analogy": true}, {"formula": "LaPd5", "space_group": "P6/mmm", "share_of_atoms": 0.121, "formation_energy_eV_per_atom": -0.594, "structure_is_from": "the Materials Project"}], "energy_above_that_mixture_meV_per_atom": 95}, "notes_on_the_results": {"notes": ["Through its 5 Te, Pd1 shares edges with 8 Pd, and corners with 16 Pd (Pd–Te–Pd 128 to 167°). Through its 2 Te, Pd3 shares edges with 2 Pd, and corners with 10 Pd (Pd–Te–Pd 65 to 128°). Through its 2 Te, Pd4 shares corners with 8 Pd (Pd–Te–Pd 68 to 128°). That count leaves out La.", "The formation energy is relative to double hcp La, fcc Pd (ferromagnetic in r²SCAN, unlike the real metal; the moments lower that metal by about 10 meV per Pd atom) and trigonal Te.", "No lower state came from starting with parallel or opposed spins."]}, "run_times": {"relaxation_and_ground_state": ["The learned potential PET-MAD, first guess at the structure, which DFT may not use (9 atoms): 11 s on 4 vCPUs (AMD EPYC).", "r²SCAN single point, 11 runs: from 9 s (9 atoms, 243 k-points, spin-polarised, light settings) to 5.6 min (18 atoms, 100 k-points, spin-polarised, light settings) on 4 vCPUs, summing to 11 min.", "r²SCAN single point (18 atoms, 100 k-points, spin-polarised, light settings): 25 s on 16 vCPUs (AMD EPYC).", "r²SCAN relaxation (9 atoms, 243 k-points, 5 steps): 24 s on 4 vCPUs (Intel Xeon 6975P-C).", "r²SCAN single point with band energies (9 atoms, 256 k-points, bands at 119 k-points): 23 s on 4 vCPUs (Intel Xeon 6975P-C).", "r²SCAN single point with density of states (9 atoms, 147 k-points, 1,176-point k-mesh for the density of states): 21 s on 4 vCPUs (Intel Xeon 6975P-C).", "r²SCAN+SOC single point with density of states (9 atoms, 147 k-points, 1,176-point k-mesh for the density of states): 39 s on 16 vCPUs (AMD EPYC).", "Together these used 66 vCPU-minutes."]}}